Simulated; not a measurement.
{"formula": "Y3TaO7", "space_group": "C222_1", "property": "refractive index and optical absorption", "method": {"name": "r²SCAN by independent particles, moved to HSE06's gap, without excitons, local fields, phonons or spin–orbit coupling", "program": "dft", "known_error": "In our tests on 54 crystals with direct gaps over 1.2 eV, it missed the refractive index measured below the gap by 3% on average, while Abbe numbers were about a quarter too high, and absorption near the edge was often only half the measured."}, "notes": ["The onsets share the error of HSE06's gap. In our tests on 35 oxides of early transition metals to which it gave over 4 eV, HSE06's gap was always wider than the measured one, mostly an edge of absorption, by 1.0 eV on average.", "Coordinates of k are in the reciprocal axes of the conventional cell.", "The remaining notes are on the crystal's structure and ground state.", "In a wide-gap oxide of Ti, V, Nb, Ta, Mo or W, the gap in r²SCAN is typically 0 to 15% below the measured edge of absorption, by our tests."], "caution": "Some of these results are doubtful; see the notes after them.", "values": {"refractive_index_at_long_wavelengths": 1.98, "electronic_permittivity": 3.93, "refractive_index_at_589_nm": 2.02, "refractive_index_at_589_nm_by_polarisation": {"along a": 2.04, "along b": 2.04, "along c": 1.98}, "birefringence_at_long_wavelengths": 0.048, "birefringence_at_589_nm": 0.053, "abbe_number": 41, "onset_of_direct_absorption_at_1_per_μm_eV": 5.55, "onset_above_band_gap_eV": 0.37, "onset_of_direct_absorption_at_10_per_μm_eV": 5.92, "direct_absorption_at_589_nm_per_μm": 0, "efficiency_of_an_ideal_solar_cell_0.5_μm_thick_by_direct_absorption_percent": 0.0}, "structure": {"cell": {"a": 7.506, "b": 10.491, "c": 7.431}, "sites": [["Y", "4a", -0.0327, 0, 0], ["Y", "8c", 0.2328, 0.2675, 0.2579], ["Ta", "4a", 0.4982, 0, 0], ["O", "4b", 0, 0.1396, 0.25], ["O", "4b", 0, 0.4331, 0.25], ["O", "4b", 0, 0.8711, 0.25], ["O", "8c", 0.1803, 0.3717, 0.5423], ["O", "8c", 0.2046, 0.3772, 0.9755]], "relaxed_in": "r²SCAN", "starting_structure": "a measured one from the Crystallography Open Database"}, "ground_state": {"method": "r²SCAN", "program": "dft", "energy_above_hull_meV_per_atom": 0, "magnetic_order": "none"}, "notes_on_the_results": {"notes": ["Every transition is moved up by 1.09 eV, which makes the least direct gap 5.43 eV, as in HSE06. The band gap in HSE06 is 5.18 eV, and without phonons nothing is absorbed between the two.", "The transition across r²SCAN's least direct gap, at a point near k = (0.17, 0, 0), is forbidden or nearly so: its Kane energy 2|p|²/m is under 0.01 eV. The first transition at that point whose mean Kane energy is 1 eV or more lies 0.76 eV higher.", "Some polarisation reaches 1 per μm at 5.51 eV, and at 5.70 eV all of them do, a spread of 0.19 eV. By axis, it is first reached at 5.55 eV along a, 5.70 eV along b and 5.51 eV along c.", "Up to 12 eV, the mean ε₂, smoothed, has peaks of 4.2 at 7.2 eV and 5.4 at 10.2 eV.", "Spin–orbit coupling, which is left out, narrows the least direct gap by 0.06 eV, and may move the onsets by as much."]}, "run_times": {"this_property": ["HSE06 single point with band energies (22 atoms, 3×3×3 k-mesh, bands at 4 k-points): 90 s on 16 vCPUs (Intel Xeon).", "r²SCAN single point with independent-particle optics, 2 runs (22 atoms, 60 k-points): 27 s (1 k-point for the optics, 78 empty bands) and 18 min (104 empty bands) on 4 vCPUs (AMD EPYC).", "Together these used 97 vCPU-minutes."]}}